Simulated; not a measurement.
{"formula": "La3ZnAlS7", "space_group": "P6_3", "property": "point defect", "of": {"defect": "S vacancy", "site": ["S", "6c", 0.1037, 0.5831, 0.2723]}, "method": {"name": "DD-RSH-CAM supercell at one k-point, with the atoms held where r²SCAN left them after a search in PBEsol, and corrected for its size", "program": "VASP 6.6.1, with our DFT code for the band gap and the permittivities, and pydefect 0.10.1 for the correction", "known_error": "Seven anion vacancies' levels were 0.2 eV from measured ones on average."}, "notes": ["Only the nearest neighbours are listed, so longer bonds may be left out.", "The remaining notes are on the crystal's structure and ground state.", "The gap in r²SCAN is typically 20 to 30% too narrow, by our tests."], "caution": "Some of these results are doubtful; see the notes after them.", "values": {"host_band_gap_eV": 3.69, "stable_charges": [2, 0], "further_charges_may_be_stable": true, "transition_levels": [{"charges": "+2/0", "above_valence_band_eV": 2.36, "below_conduction_band_eV": 1.32}]}, "structure": {"cell": {"a": 10.277, "c": 6.118}, "sites": [["La", "6c", 0.1377, 0.3752, 0], ["Zn", "2a", 0, 0, 0.0635], ["Al", "2b", "1/3", "2/3", 0.4189], ["S", "2b", "1/3", "2/3", 0.7827], ["S", "6c", 0.0927, 0.2486, 0.5334], ["S", "6c", 0.1037, 0.5831, 0.2723]], "relaxed_in": "r²SCAN", "starting_structure": "a calculated one from the Materials Project"}, "ground_state": {"method": "r²SCAN", "program": "our DFT code", "energy_above_hull_meV_per_atom": 7, "magnetic_order": "none"}, "notes_on_the_results": {"notes": ["Charges from +2 to 0 were calculated, in a supercell of 48 atoms whose images lie 10.3 Å apart. There, at one mean-value k-point, away from Γ, VASP relaxed eight defect structures with PBEsol, and then, with r²SCAN, the best at each charge that the defect held. A relaxation stops, often at its first step in the second functional, once it is predicted to gain under 4 meV more in the first or 8 meV in the second, and that gain is counted. One that runs out of steps may have up to 50 meV left. The size correction (after Kumagai and Oba) uses a static permittivity of 14.9 to 16.4 by axis. Of three sites it is on the one that is lowest at a charge of +2, by 0.55 and 1.00 eV in PBEsol. Its other charges were started only there, and on another site its levels may differ.", "VASP then ran DD-RSH-CAM on three of the defect's structures and on the perfect cell, with the atoms held. Those are the states that were stable in r²SCAN or might become so, and the hybrid hasn't tested any other charge. The valence-band top is the perfect cell's highest level, moved by r²SCAN's step from its k-point to the true top, and the gap of 3.7 eV is DD-RSH-CAM's by our DFT code. DD-RSH-CAM's share of exact exchange falls from 100% at short range to 16% at long range, which is the inverse of the crystal's electronic permittivity, and is half way between at 0.4 Å.", "As the Fermi level rises through the gap, the defect's charge seems to go from +2 to 0. (+2/0) lies 2.36 eV above the valence-band top and 1.32 eV below the conduction-band bottom. It takes more than one electron at once (negative U), and there the charge +1 lies 0.14 eV higher. No negative state was found to be stable in the gap.", "Counting from the valence-band top, the study from r²SCAN's energies, in HSE06's gap of 3.3 eV, has (+2/0) at 2.11 eV. That puts (+2/0) 1.21 eV below HSE06's conduction-band bottom.", "At a charge of +2, one Al atom nearby moves 1.1 Å away from the site, and then has 4 S at 2.18 to 2.49 Å. At a charge of 0, its nearest Al (at first 2.25 Å away) moves about 0.35 Å inwards.", "Much of the conduction-band bottom lies on La, whose 4f levels r²SCAN misplaces, so the defect's levels are less sure than usual. No run was made at a negative charge, since the search stops where PBEsol shows no level of the defect's own for more electrons, so such a state isn't ruled out.", "The study in r²SCAN has these doubts, which the hybrid hasn't tested. A separate search, for the crystal's doping limits, found this defect lower, with a formation energy at the valence-band top of 3.88 eV at a charge of −1 and 6.57 eV at −2, though perhaps on another site. So a stable charge or a level may be missing or wrong here.", "The remaining notes are on the crystal's structure and ground state.", "The crystal's relaxation moved far from the starting structure."]}, "run_times": {"this_property": ["Our DFT code, r²SCAN DFPT permittivity and Born charges with their ground state (24 atoms, 45 k-points, further k-points of its own for the field's response): 53 s on 16 vCPUs (AMD EPYC).", "Our DFT code, RPA@r²SCAN dielectric matrix at one q-point with its ground state (24 atoms, 2 k-points, 2,334 empty bands, 100 eV screening cutoff): 3.0 min on 16 vCPUs (AMD EPYC).", "Our DFT code, DD-RSH-CAM single point (24 atoms, 36 k-points): 3.4 min on 32 vCPUs (AMD EPYC).", "Our DFT code, DD-RSH-CAM's screened stand-in single point with band energies (24 atoms, 36 k-points, bands at 4 k-points): 4.0 min on 32 vCPUs (AMD EPYC).", "Our DFT code, r²SCAN single point (24 atoms, 36 k-points): 20 s on 4 vCPUs (AMD EPYC).", "Our DFT code, HSE06 single point with band energies (24 atoms, 36 k-points, bands at 4 k-points): 4.5 min on 32 vCPUs (AMD EPYC).", "Our DFT code, r²SCAN single point with band energies (24 atoms, 45 k-points, bands at 4 k-points): 27 s on 4 vCPUs (AMD EPYC).", "Our DFT code, r²SCAN DFPT Γ-point phonons, permittivity and Born charges with their ground state (24 atoms, 45 k-points, further k-points of its own for the field's response): 2.3 min on 16 vCPUs (AMD EPYC).", "pydefect, finite-size charge corrections, 10 runs: 2 to 3 s each on 4 vCPUs (AMD EPYC), summing to 25 s.", "Its runs, timed or not, include those on the perfect crystal, and the semilocal search for the defect's structures."]}}